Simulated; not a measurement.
{"title": "Selective deposition: binding and first reactions of HfCp(NMe₂)₃ [(cyclopentadienyl)tris(dimethylamido)hafnium] on hydroxylated wurtzite ZnO(0001), with 5.6 bridging OH per nm²", "notation": "A star marks what is bound to the surface. Cp is cyclopentadienyl and NMe₂ is dimethylamido.", "series": [{"series": "Selective deposition: HfCp(NMe₂)₃ [(cyclopentadienyl)tris(dimethylamido)hafnium] on each surface", "what_changes": "the surface"}, {"series": "Selective deposition: each precursor on hydroxylated wurtzite ZnO(0001), with 5.6 bridging OH per nm²", "what_changes": "the precursor"}], "method": {"slab": "The slab was cut from the bulk crystal, with 4 bilayers, of which the lowest 2 are held. It has one OH for every two top Zn, at places that were sought with the learned potential PET-MAD and ranked in r²SCAN+rVV10. Its back has H on half of the O, which fills its bands. For this record DFT relaxed all but the 54 held atoms of the slab's 114 (Zn₄₈H₁₂O₅₄), in a periodic cell of 11.17 by 11.17 Å at 120° (1.08 nm²) that is 35 Å high.", "dft": "Plane-wave PAW DFT, with a cutoff of 540 eV (around which the plane waves fade out), the Γ point alone, Gaussian smearing of 0.01 eV and a dipole correction. Each gas is one molecule in a box, at the same cutoff. Structures were converged on r²SCAN+rVV10's own forces, to 0.03 eV/Å unless a doubt says otherwise, by our optimiser, in which a learned potential only chooses the next point. Each energy is then a single point with a search for lower electronic states, magnetic ones included. The values in HSE06-D3(BJ), optB88-vdW and rev-vdW-DF2 are such single points on r²SCAN+rVV10's structures, and not those methods' own minima or saddles. ωB97M-V was run only where r²SCAN+rVV10 gives the slab a gap of over 1.2 eV in all the states concerned.", "search_for_poses": "Poses of the whole molecule were proposed by the learned potential PET-MAD-S 1.6.0 and another learned potential, from 240 starts and by brief heating. DFT relaxed 5 of the lowest. The bound state is the lowest that stayed whole, of those and of the reactions' own starts, and a lower one may exist.", "search_for_reactions": "The sorts of reaction were chosen by rule, from the molecule's groups and the face's sites. Each was searched with the potential PET-MAD (PET-MAD-S 1.6, learned from r²SCAN without spin), with D3(BJ) added, from many docked starts at a few sites of each kind and from the lowest poses, by climbing from half-made bonds and by driving them. A second search with a learned potential proposed further paths. DFT followed the likeliest paths of the likeliest sorts, going by their tops and by how firmly their products are held. A product is its own path's, and a lower one may lie at another site. A saddle has a negative curvature in DFT, and was followed down on both sides. No barrier was searched for between the gas, the bound state and a path's own start. A lower path, or another reaction altogether, may exist.", "warnings": "The optimiser's points go through the program's interface for dynamics, which can warn of a trajectory's energy whenever the search jumps to an unrelated structure. A real change of electronic state at a given structure shows against its single point, and is then listed as a doubt.", "states": "All of these are r²SCAN+rVV10's, unless a key names another method. An atom's number is its place in the cell, and a bonded neighbour is any atom within about 1.3 times the sum of the covalent radii, which at a saddle can be a mere contact. Energies count from the surface before the step, with any arriving gas far away. An imaginary wavenumber is from DFT's curvature along a direction that the optimiser's model gave, so its size is a lower limit. A slab's gap and edges are those of the whole thin slab at its k-points, surface states and underside included, so they aren't the material's own. Where a molecule has no bound empty level, its LUMO is a state of its box. The dipole is the whole cell's, and is positive where its positive end is on top. Lists of vibrations hold the other atoms still, and so can give a smaller imaginary one. Positions are those of the molecule and the atoms that hold it, with the vacuum along +z."}, "known_errors": ["This method's transition states missed our check against measurements: r²SCAN+rVV10 put 18 of 19, mostly of small molecules on silicon and metals, lower against the gas than experiments do, and was off by 0.38 eV on average (76% of their mean size, or 3.7 decades in a rate at 250 °C), and rev-vdW-DF2 by 0.30 eV (59%). A second check judged r²SCAN+rVV10's mean errors by pass marks that we fixed beforehand. Its measurements are mostly of small molecules, and its desorptions mostly of weakly bound ones, near 200 K. The 55 free-energy barriers to desorption from metals were 22% off, mostly too high, which passes, but is no better than guessing one value for all (rev-vdW-DF2 was 30% off, mostly too low, and misses). Without Au and Ag r²SCAN+rVV10's error is 32%, which would miss. The 31 on bare oxides and graphite were 18% off, which passes (rev-vdW-DF2 was 29% off, and misses). The 20 prefactors of desorption were 1.5 decades off, mostly too high, which only just passes, but is no better than guessing one value for all. The 16 free-energy barriers to a first reaction on metals were 26% off, mostly too low, which misses (rev-vdW-DF2 was 26% off, mostly too low, and misses). The 14 free-energy barriers to a layer's decomposition on metals were 51% off, mostly too high, which misses, and is no better than guessing one value for all (rev-vdW-DF2 was 50% off, and misses). The worst was four times too high, in a perfect layer that left its fragments no free site, and 3 more layers gave no value. The 10 chances that a precursor reacts at a collision were 4.2 decades off, too high in 8, which misses, and is no better than guessing one value for all (rev-vdW-DF2 was 4.0 decades off, too high in 8, and misses). About half of those references are our estimates from the dose that saturates a face, whereas the calculation is for its best site. The 12 chances that H₂ or CH₄ reacts at a collision with a metal were 1.6 decades off, too high in 12, which passes (rev-vdW-DF2 was 1.0 decades off, too high in 10, and passes). The 43 full layers' densities were 27% off, which misses. On metals the outcome was right for 42 of 43 molecules that react on heating, and 18 of 27 that leave whole, which misses. Another 5 of its slowest cases hadn't ended. No rate was checked for a precursor of Mo, Ru or Hf, on a native oxide, or for any precursor on a layer.", "In r²SCAN+rVV10, 39 bound states moved by 0.02 eV on average (1% of the binding), and by 0.2 eV at most. The tops of 34 fastest reactions moved by 0.11 eV (11% of the barrier): four were lower by 0.1 to 0.5 eV, and three were higher, the worst by 0.8 and 1.2 eV. Once a slower reaction's top fell by 0.5 eV, which made it the fastest. Both searches share their potentials and their rules for sites, so they can miss the same path.", "Outside the rates, energies are electronic ones, extrapolated to no smearing, with no zero-point, thermal or entropy terms and no spin–orbit coupling. They hold for this slab and coverage, and the slab's size wasn't varied for this case.", "The face is one ideal slab, without steps, defects or impurities other than any that its description names, and it carries one such molecule in each cell.", "These are calculated steps on ideal slabs, and no forecast of whether or where a film grows, even where the methods agree. A rule that we built on such steps called 22 of 50 published cases of selective deposition rightly (44%), where always saying “no selectivity” gets 25."], "doubts": ["The slab is undoped, so the field of the crystal's spontaneous polarisation isn't screened by carriers.", "Some of these results are doubtful; see the notes after them."], "binding": {"value": {"quantity": "adsorption energy, which is negative where it binds. With its sign turned it's the barrier to desorption, if none lies in the way of adsorption", "eV": {"r²SCAN+rVV10": -2.3, "HSE06-D3(BJ)": -2.36, "optB88-vdW": -2.21, "rev-vdW-DF2": -1.85}, "agreement": "The slab's 4 methods with dispersion agree on the sign, and span 0.51 eV, or 22% of r²SCAN+rVV10's value."}, "relaxed_poses_above_the_lowest_in_r²SCAN+rVV10_eV": "0.00, 0.00, 0.13, 0.30, 0.54. These are the relaxations' own energies, before any search for a lower magnetic state.", "held_by": "2 bonds between its Hf and the face's O, 1 bond between its N and the face's Zn and 1 hydrogen bond between its N and the face's H", "shortest_distances_Å": {"its Hf to the face's O": 2.2, "its N to the face's Zn": 2.01, "its N to the face's H": 1.87}, "its_most_stretched_bond": "Hf–N, by 22%", "states": {"the surface alone": {"bonded_neighbours_Å": {"O105": "H111 0.96, Zn99 2.09, Zn91 2.20, Zn94 2.20", "O108": "H114 0.96, Zn101 2.09, Zn96 2.20, Zn91 2.21"}, "bader_charges_e": {"O105": -1.25, "O108": -1.25}, "gap_eV": {"r²SCAN+rVV10": 1.57, "HSE06-D3(BJ)": 2.86}, "band_edges_from_the_vacuum_eV": {"r²SCAN+rVV10": {"highest_filled": -4.23, "lowest_empty": -2.67}, "HSE06-D3(BJ)": {"highest_filled": -4.99, "lowest_empty": -2.13}}, "dipole_e_Å": 0.35}, "the free molecule": {"bonded_neighbours_Å": {"Hf115": "N145 2.04, N127 2.04, N136 2.05, C119 2.51, C118 2.53, C120 2.54, C116 2.55, C117 2.56"}, "bader_charges_e": {"Hf115": 2.35}, "homo_lumo_gap_eV": {"r²SCAN+rVV10": 3.76, "HSE06-D3(BJ)": 4.56}}, "the bound molecule": {"bonded_neighbours_Å": {"O105": "H111 0.99, Zn99 1.94, Hf115 2.20", "O108": "H114 0.97, Zn101 1.96, Hf115 2.20", "Hf115": "N136 2.14, N145 2.20, N127 2.48, O105 2.20, O108 2.20, C117 2.55, C118 2.56, C116 2.58, C119 2.60, C120 2.62"}, "bader_charges_e": {"O105": -1.28, "O108": -1.29, "Hf115": 2.51, "sum over the atoms from the gas": 0.05}, "gap_eV": {"r²SCAN+rVV10": 0.32, "HSE06-D3(BJ)": 1.25}, "dipole_e_Å": -0.65}}, "vibrations": {"method": "r²SCAN+rVV10, harmonic, with imaginary wavenumbers written as negative", "moving_atoms": "C11H25HfN3O2", "zero_point_energy_less_the_reactants_eV": 0.14, "wavenumbers_per_cm": [3605, 3289, 3248, 3232, 3227, 3217, 3203, 3135, 3117, 3107, 3066, 3064, 3059, 3009, 2967, 2923, 2915, 2908, 2897, 2881, 2874, 2869, 2827, 2820, 2815, 1507, 1505, 1499, 1491, 1489, 1486, 1479, 1475, 1474, 1470, 1466, 1458, 1456, 1453, 1450, 1442, 1432, 1419, 1416, 1406, 1404, 1400, 1287, 1252, 1247, 1219, 1173, 1160, 1154, 1152, 1147, 1135, 1131, 1113, 1101, 1099, 1095, 1092, 1079, 1072, 1070, 1047, 1044, 1039, 1025, 975, 965, 931, 921, 897, 864, 862, 830, 801, 799, 789, 703, 627, 618, 549, 537, 510, 481, 478, 471, 413, 391, 363, 358, 353, 325, 309, 295, 291, 282, 274, 267, 265, 259, 252, 248, 239, 235, 223, 217, 212, 193, 170, 169, 142, 138, 135, 113, 96, 83, 79, 68, 60, 45, 37, 31]}, "positions_Å": "Zn91 0.80 1.62 15.67; Zn99 -1.91 3.10 15.44; Zn101 -1.94 0.07 15.39; O105 -1.67 2.76 17.33; O108 -1.33 0.07 17.25; H111 -2.52 2.80 17.82; H114 -1.08 -0.86 17.41; Hf115 -0.95 1.44 18.93; C116 0.29 -0.70 19.67; C117 0.60 0.32 20.61; C118 -0.58 0.61 21.33; C119 -1.61 -0.21 20.83; C120 -1.07 -1.03 19.82; H121 0.98 -1.16 18.98; H122 1.57 0.75 20.78; H123 -0.70 1.35 22.11; H124 -2.64 -0.22 21.16; H125 -1.62 -1.75 19.24; C126 1.49 3.29 17.89; N127 1.12 1.90 17.64; C128 2.31 1.11 17.93; H129 2.37 3.60 17.30; H130 0.65 3.95 17.67; H131 1.75 3.45 18.94; H132 2.16 0.05 17.71; H133 3.18 1.45 17.33; H134 2.63 1.19 18.98; C135 -1.12 4.53 19.63; N136 -0.55 3.25 19.98; C137 0.32 3.52 21.11; H138 -1.82 4.46 18.79; H139 -1.65 4.99 20.48; H140 -0.33 5.26 19.36; H141 -0.25 3.84 22.00; H142 0.92 2.66 21.39; H143 1.02 4.34 20.89; C144 -3.56 2.37 20.55; N145 -3.08 1.82 19.30; C146 -4.05 0.88 18.80; H147 -3.77 1.59 21.31; H148 -2.83 3.05 20.98; H149 -4.51 2.91 20.41; H150 -3.75 0.49 17.82; H151 -5.04 1.35 18.70; H152 -4.20 0.00 19.46"}, "reactions": [{"sort": "exchange of its NMe₂ with the face's O–H", "equation": "O–H* + HfCp(NMe₂)₃ → O–Hf(C₅H₅)(NMe₂)₂* + HNMe₂", "reacting_bonds": {"where_the_path's_search_began": "at an OH bonded to three Zn, with the proton of a neighbour, an OH bonded to three Zn", "bonds_to_form": ["H109–N136", "Hf115–O106"], "bonds_to_break": ["O103–H109"], "bonds_free_to_break_or_stay": ["Hf115–N136"]}, "outcome": "One saddle was found on the path. Another proposed path has a saddle 0.18 eV lower in r²SCAN+rVV10, but was passed over, as its product was poorer or its other stages higher or not found.", "doubts": ["Some of these results are doubtful; see the notes after them."], "values": [{"quantity": "barrier, from the bound molecule to the highest saddle", "eV": {"r²SCAN+rVV10": 0.11, "HSE06-D3(BJ)": 0.14, "optB88-vdW": 0.12, "rev-vdW-DF2": 0.1}, "agreement": "The slab's 4 methods with dispersion span 0.04 eV, or 36% of r²SCAN+rVV10's value."}, {"quantity": "energy of the highest saddle, from the reactants apart", "eV": {"r²SCAN+rVV10": -2.19, "HSE06-D3(BJ)": -2.22, "optB88-vdW": -2.09, "rev-vdW-DF2": -1.75}, "agreement": "The slab's 4 methods with dispersion agree on the sign, and span 0.47 eV, or 21% of r²SCAN+rVV10's value."}, {"quantity": "reaction energy with all the products on the surface, from the reactants apart", "eV": {"r²SCAN+rVV10": -2.72, "HSE06-D3(BJ)": -2.73, "optB88-vdW": -2.65, "rev-vdW-DF2": -2.26}, "agreement": "The slab's 4 methods with dispersion agree on the sign, and span 0.47 eV, or 17% of r²SCAN+rVV10's value."}, {"quantity": "reaction energy with the by-product in the gas, from the reactants apart", "eV": {"r²SCAN+rVV10": -2.41, "HSE06-D3(BJ)": -2.5, "optB88-vdW": -2.28, "rev-vdW-DF2": -1.99}, "agreement": "The slab's 4 methods with dispersion agree on the sign, and span 0.51 eV, or 21% of r²SCAN+rVV10's value."}, {"quantity": "desorption energy of the by-product, which includes the surface's relaxation afterwards, with no barrier searched for", "eV": {"r²SCAN+rVV10": 0.3, "HSE06-D3(BJ)": 0.23, "optB88-vdW": 0.37, "rev-vdW-DF2": 0.27}, "agreement": "The slab's 4 methods with dispersion agree on the sign, and span 0.14 eV, or 47% of r²SCAN+rVV10's value."}], "states": [{"state": "the path's start", "is": "a minimum", "energy_eV": -2.3, "lengths_Å": {"H109–N136": 1.86, "Hf115–O106": 2.2, "O103–H109": 0.99, "Hf115–N136": 2.19}, "bonded_neighbours_Å": {"O103": "H109 0.99, Zn97 1.94, Hf115 2.20", "O106": "H112 0.97, Zn102 1.96, Hf115 2.20", "H109": "O103 0.99", "Hf115": "N127 2.13, N136 2.19, N145 2.47, O103 2.20, O106 2.20, C116 2.55, C117 2.57, C120 2.59, C118 2.60, C119 2.62", "N136": "C137 1.44, C135 1.45, Hf115 2.19"}, "bader_charges_e": {"O103": -1.28, "O106": -1.29, "H109": 0.58, "Hf115": 2.51, "N136": -1.23, "sum over the atoms from the gas": 0.05}, "gap_eV": {"r²SCAN+rVV10": 0.33, "HSE06-D3(BJ)": 1.26}, "dipole_e_Å": -0.64, "other_bonds_since_the_reactants": "Zn92–N145 and O103–Hf115 formed, and Zn91–O105, Zn92–O103, Zn92–O106, Zn94–O106 and Zn95–O103 parted"}, {"state": "the saddle", "is": "a saddle", "energy_eV": -2.19, "lengths_Å": {"H109–N136": 1.35, "Hf115–O106": 2.2, "O103–H109": 1.17, "Hf115–N136": 2.3}, "angles_deg": {"O103–H109–N136": 145, "Hf115–N136–H109": 69, "N136–Hf115–O106": 93}, "imaginary_wavenumber_per_cm": 923, "bonded_neighbours_Å": {"O103": "H109 1.17, Zn97 1.90, Hf115 2.10", "O106": "H112 0.97, Zn102 1.96, Hf115 2.20", "H109": "O103 1.17, N136 1.35, Hf115 2.21", "Hf115": "O103 2.10, O106 2.20, N127 2.14, N136 2.30, N145 2.41, H109 2.21, C116 2.57, C117 2.58, C120 2.59, C118 2.60, C119 2.63", "N136": "H109 1.35, C137 1.44, C135 1.45, Hf115 2.30"}, "bader_charges_e": {"O103": -1.29, "O106": -1.29, "H109": 0.55, "Hf115": 2.51, "N136": -1.22}, "gap_eV": {"r²SCAN+rVV10": 0.57, "HSE06-D3(BJ)": 1.51}, "dipole_e_Å": -0.54, "other_bonds_since_the_reactants": "Zn92–N145 formed, and Zn91–O105, Zn92–O103, Zn92–O106, Zn94–O106 and Zn95–O103 parted"}, {"state": "the path's end", "is": "a minimum", "energy_eV": -2.72, "lengths_Å": {"H109–N136": 1.02, "Hf115–O106": 2.2, "O103–H109": 2.08, "Hf115–N136": 2.44}, "bonded_neighbours_Å": {"O103": "Zn97 1.88, Hf115 1.93", "O106": "H112 0.97, Zn102 1.95, Hf115 2.20", "H109": "N136 1.02", "Hf115": "O103 1.93, O106 2.20, N127 2.15, N145 2.38, N136 2.44, C116 2.63, C117 2.67, C120 2.69, C118 2.74, C119 2.77", "N136": "H109 1.02, C137 1.46, C135 1.46, Hf115 2.44"}, "bader_charges_e": {"O103": -1.26, "O106": -1.3, "H109": 0.41, "Hf115": 2.51, "N136": -1.12}, "gap_eV": {"r²SCAN+rVV10": 0.54, "HSE06-D3(BJ)": 1.49}, "dipole_e_Å": -0.47, "other_bonds_since_the_reactants": "Zn92–N145 and O103–Hf115 formed, and Zn91–O105, Zn92–O103, Zn92–O106, Zn94–O106 and Zn95–O103 parted"}, {"state": "the surface after the step", "is": "a minimum", "lengths_Å": {"Hf115–O106": 2.14}, "bonded_neighbours_Å": {"O103": "Hf115 1.92, Zn97 2.03, Zn96 2.19", "O106": "H112 0.97, Zn102 1.97, Hf115 2.14", "Hf115": "O103 1.92, O106 2.14, N127 2.16, N145 2.34, C118 2.52, C117 2.53, C119 2.56, C116 2.58, C120 2.59"}, "bader_charges_e": {"O103": -1.25, "O106": -1.32, "Hf115": 2.49}, "gap_eV": {"r²SCAN+rVV10": 0.95, "HSE06-D3(BJ)": 1.94}, "band_edges_from_the_vacuum_eV": {"r²SCAN+rVV10": {"highest_filled": -4.51, "lowest_empty": -3.56}, "HSE06-D3(BJ)": {"highest_filled": -5.04, "lowest_empty": -3.1}}, "dipole_e_Å": -0.23, "other_bonds_since_the_reactants": "Zn92–N145, Zn96–O103 and O103–Hf115 formed, and Zn91–O105, Zn92–O103, Zn92–O106, Zn94–O106 and Zn95–O103 parted"}, {"state": "the leaving gas", "is": "a molecule of C₂H₇N", "lengths_Å": {"H109–N136": 1.01}, "bonded_neighbours_Å": {"H109": "N136 1.01", "N136": "H109 1.01, C135 1.45, C137 1.45"}, "bader_charges_e": {"H109": 0.34, "N136": -1.03}, "homo_lumo_gap_eV": {"r²SCAN+rVV10": 5.15, "HSE06-D3(BJ)": 5.61}}], "vibrations_at_its_top": {"method": "r²SCAN+rVV10, harmonic, with imaginary wavenumbers written as negative", "moving_atoms": "C11H25HfN3O2", "zero_point_energy_less_the_reactants_eV": 0.07, "wavenumbers_per_cm": [3603, 3251, 3232, 3229, 3214, 3204, 3136, 3126, 3100, 3067, 3066, 3065, 3004, 2972, 2946, 2930, 2920, 2912, 2909, 2899, 2898, 2896, 2846, 2816, 1691, 1509, 1508, 1502, 1498, 1492, 1488, 1481, 1479, 1474, 1473, 1468, 1465, 1459, 1454, 1448, 1446, 1433, 1421, 1415, 1407, 1405, 1400, 1387, 1287, 1254, 1249, 1221, 1174, 1160, 1157, 1156, 1150, 1139, 1129, 1105, 1105, 1100, 1095, 1090, 1072, 1070, 1065, 1046, 1044, 1039, 981, 969, 928, 922, 898, 864, 862, 828, 801, 790, 717, 706, 627, 619, 556, 513, 497, 484, 469, 429, 412, 399, 371, 359, 330, 328, 317, 301, 298, 284, 281, 266, 263, 256, 249, 244, 236, 224, 221, 209, 204, 175, 167, 157, 135, 134, 118, 111, 95, 88, 73, 69, 48, 42, 35, -935]}, "positions_Å": {"the saddle": "Zn92 0.80 8.07 15.67; Zn97 -1.92 9.55 15.51; Zn102 -1.94 6.53 15.39; O103 -1.67 9.23 17.37; O106 -1.29 6.54 17.24; H109 -2.61 9.12 18.06; H112 -1.05 5.62 17.41; Hf115 -0.90 7.98 18.86; C116 0.52 6.84 20.68; C117 -0.68 7.24 21.32; C118 -1.73 6.46 20.80; C119 -1.20 5.57 19.85; C120 0.19 5.81 19.76; H121 1.51 7.22 20.87; H122 -0.78 8.00 22.07; H123 -2.77 6.53 21.10; H124 -1.76 4.86 19.27; H125 0.88 5.27 19.13; C126 -0.96 11.11 19.48; N127 -0.48 9.81 19.90; C128 0.35 10.06 21.06; H129 -1.59 11.03 18.60; H130 -1.51 11.62 20.28; H131 -0.10 11.79 19.25; H132 -0.23 10.44 21.92; H133 0.90 9.19 21.40; H134 1.10 10.85 20.85; C135 -3.63 9.17 20.29; N136 -3.13 8.47 19.12; C137 -4.08 7.46 18.70; H138 -2.92 9.92 20.62; H139 -4.59 9.67 20.07; H140 -3.82 8.49 21.13; H141 -5.08 7.90 18.55; H142 -3.75 7.00 17.77; H143 -4.20 6.65 19.45; C144 1.64 9.66 17.92; N145 1.16 8.30 17.65; C146 2.28 7.42 17.94; H147 2.54 9.90 17.32; H148 0.86 10.40 17.68; H149 1.91 9.79 18.97; H150 2.04 6.38 17.69; H151 2.58 7.45 19.00; H152 3.18 7.71 17.36", "the surface after the step": "Zn92 0.80 8.05 15.64; Zn96 -4.73 8.05 15.74; Zn97 -2.08 9.49 15.34; Zn102 -1.97 6.47 15.32; O103 -2.88 8.39 16.85; O106 -1.10 6.34 17.08; H112 -0.95 5.42 17.33; Hf115 -1.56 8.09 18.22; C116 -1.26 7.55 20.72; C117 -2.49 8.23 20.57; C118 -3.37 7.41 19.84; C119 -2.68 6.21 19.53; C120 -1.38 6.30 20.07; H121 -0.38 7.91 21.23; H122 -2.71 9.22 20.95; H123 -4.37 7.66 19.53; H124 -3.07 5.39 18.94; H125 -0.61 5.55 19.98; C126 -2.71 11.07 18.14; N127 -1.60 10.23 18.53; C128 -0.92 10.85 19.63; H129 -3.30 10.59 17.36; H130 -3.40 11.26 18.99; H131 -2.39 12.07 17.79; H132 -1.63 11.17 20.43; H133 -0.19 10.19 20.10; H134 -0.37 11.77 19.35; C144 1.43 9.53 18.04; N145 0.71 8.30 17.70; C146 1.53 7.19 18.24; H147 2.42 9.57 17.57; H148 0.85 10.41 17.73; H149 1.59 9.62 19.13; H150 1.09 6.23 17.97; H151 1.60 7.25 19.33; H152 2.56 7.23 17.84"}, "notes_on_the_results": {"doubts": ["By the path's start, Zn92–N145 and O103–Hf115 formed, and Hf115–N145 parted too. The energies include that."]}}, {"sort": "scission of its Hf–NMe₂ bond", "equation": "HfCp(NMe₂)₃ → Hf(C₅H₅)(NMe₂)₂* + NMe₂*", "reacting_bonds": {"where_the_path's_search_began": "with the molecule's Hf brought to an OH bonded to three Zn, and its N to a Zn atom bonded to four O", "bonds_to_form": ["Hf115–O103", "N136–Zn101"], "bonds_to_break": ["Hf115–N136"]}, "outcome": "Two saddles were found on the path. The product has a lower form, which a learned potential found and DFT relaxed, and the way to it wasn't calculated. The reaction energy is that form's.", "doubts": ["Some of these results are doubtful; see the notes after them."], "values": [{"quantity": "barrier, from the bound molecule to the highest saddle", "eV": {"HSE06-D3(BJ)": 0.74, "optB88-vdW": 0.67, "rev-vdW-DF2": 0.71}}, {"quantity": "energy of the highest saddle, from the reactants apart", "eV": {"HSE06-D3(BJ)": -1.61, "optB88-vdW": -1.54, "rev-vdW-DF2": -1.15}}, {"quantity": "reaction energy with all the products on the surface, from the reactants apart", "eV": {"r²SCAN+rVV10": -2.38, "HSE06-D3(BJ)": -2.49, "optB88-vdW": -2.34, "rev-vdW-DF2": -1.97}, "agreement": "The slab's 4 methods with dispersion agree on the sign, and span 0.52 eV, or 22% of r²SCAN+rVV10's value."}], "notes": ["Where two minima follow each other on the path, the saddle between them wasn't located. They can differ in conformation or in bonding."], "states": [{"state": "saddle 1", "is": "a saddle", "lengths_Å": {"Hf115–O103": 3.38, "N136–Zn101": 3.81, "Hf115–N136": 2.32}, "angles_deg": {"N136–Hf115–O103": 67, "Hf115–N136–Zn101": 174}, "imaginary_wavenumber_per_cm": 51, "bonded_neighbours_Å": {"Zn101": "O89 1.95, O87 1.95, O83 1.98, O108 2.10", "O103": "H109 0.96, Zn97 1.90", "Hf115": "N127 2.06, N145 2.10, N136 2.32, O107 2.21, C120 2.55, C119 2.59, C116 2.59, C117 2.65, C118 2.66", "N136": "C137 1.47, C135 1.47, Zn95 2.02, Hf115 2.32"}, "bader_charges_e": {"Zn101": 1.29, "O103": -1.23, "Hf115": 2.46, "N136": -1.19, "sum over the atoms from the gas": 0.07}, "gap_eV": {"r²SCAN+rVV10": 0.49, "HSE06-D3(BJ)": 1.4}, "dipole_e_Å": -0.48, "other_bonds_since_the_reactants": "Zn95–N136 and O107–Hf115 formed, and Zn92–O103, Zn93–O104, Zn95–O103, Zn95–O107 and Zn96–O104 parted"}, {"state": "the settled product", "bonded_neighbours_Å": {"Zn101": "O87 1.96, O89 1.99, O83 2.01, N136 2.07", "O103": "H109 0.98, Zn97 2.00, Hf115 2.18", "Hf115": "N145 2.11, N127 2.11, O107 2.11, O103 2.18, C116 2.53, C120 2.54, C117 2.54, C118 2.56, C119 2.56", "N136": "C137 1.46, C135 1.47, Zn101 2.07, Zn95 2.08"}, "bader_charges_e": {"Zn101": 1.26, "O103": -1.29, "Hf115": 2.5, "N136": -1.15}, "gap_eV": {"HSE06-D3(BJ)": 1.7}, "dipole_e_Å": -0.41}], "notes_on_the_results": {"doubts": ["At saddle 1 none of the step's own bonds is clearly forming or breaking: each is either well beyond a bond's length or little changed by the unstable mode, in which O103 moves most. So it's either a very loose saddle or that of another motion on the way, such as a group's turning. Values that rest on it are this path's, and a better path may lie lower."]}}], "other_sorts_that_were_searched": [{"sort": "exchange of its C₅H₅ with the face's O–H", "equation": "O–H* + HfCp(NMe₂)₃ → O–Hf(NMe₂)₃* + CpH", "outcome": "Its path starts from a molecule that has already opened or lost a ligand, so it gives no barrier for the whole molecule."}], "rates": {"about": "Rates are by transition-state theory, from each named method's energies on r²SCAN+rVV10's structures, with a value for each temperature. The spread is the range of the methods' logarithms. rev-vdW-DF2 and optB88-vdW are close kin, so their agreement shows little. Gases are ideal, with their translation, rigid rotation, symmetry number and spin. Calculated vibrations are r²SCAN+rVV10's harmonic ones, of the whole molecule and of the surface's light atoms that it engages. A small imaginary one counts as real, and any under 50 cm⁻¹ is raised to that. Estimated vibrations come from a rule of ours, which turns a gas's rigid motions into soft vibrations and is fitted to calculated ones, so their prefactors are only typical ones. On 919 calculated states, most of them outside that fit, it misses the free energy's thermal part by 12% on average (about 13-fold in a rate at 280 °C), and by far more with bulky ligands, so it's shifted to match a like calculated state where there is one. Every site is taken to cover 0.2 nm², to match the calculated one, to ignore its neighbours and to trap each molecule that strikes it while it's empty. Desorption follows from that by detailed balance. “At once” marks a constant over kT/h, about 10¹³ s⁻¹, where this theory fails and no spread is given. A reaction's rate is how fast an unreacted site is converted for good, if that were its only reaction. A product can fall back until its by-product leaves, or until a further step uses it up, which is assumed to take a second. Only the time that a site spends unreacted is counted, so a rate can exceed that step's. The rate includes the wait for a molecule, so it can't exceed the collisions, and methods that all reach that limit may still differ on the barrier. Tunnelling, other conformers and a weakly bound molecule's free gliding are left out, so the spread isn't the whole error. These are single steps on an ideal face, and not rates of growth.", "celsius": [150, 250, 350, 450], "gas_pressure_Pa": 10, "log10_collisions_with_a_site_per_second": [4.1, 4.1, 4.0, 4.0], "the_whole_molecule": {"vibrations": "calculated", "entropy_of_adsorption_J_per_mol_K_at_250_C_and_1_bar": -288, "desorption": {"log10_prefactor_per_second_at_250_C": 22.9, "log10_rate_constant_per_second": {"r²SCAN+rVV10": [-3.3, 1.7, 5.1, 7.6], "rev-vdW-DF2": [2.1, 6.1, 8.7, 10.7], "optB88-vdW": [-2.1, 2.7, 5.9, 8.2], "HSE06-D3(BJ)": [-3.9, 1.2, 4.7, 7.2], "spread": [6.0, 4.9, 4.0, 3.5]}}, "log10_share_of_sites_taken_if_it_did_not_react": {"r²SCAN+rVV10": [0.0, 0.0, -1.1, -3.6], "rev-vdW-DF2": [0.0, -2.0, -4.7, -6.7], "optB88-vdW": [0.0, 0.0, -1.9, -4.2], "HSE06-D3(BJ)": [0.0, 0.0, -0.7, -3.2], "spread": [0.0, 2.0, 4.0, 3.5]}}, "reactions": [{"equation": "O–H* + HfCp(NMe₂)₃ → O–Hf(C₅H₅)(NMe₂)₂* + HNMe₂", "vibrations": "calculated", "over_its_transition_state_from_the_bound_molecule": {"log10_prefactor_per_second_at_250_C": 12.5, "log10_rate_constant_per_second": {"r²SCAN+rVV10": [12.0, 12.1, 12.2, 12.2], "rev-vdW-DF2": [12.1, 12.2, 12.3, 12.3], "optB88-vdW": [11.9, 12.0, 12.1, 12.2], "HSE06-D3(BJ)": [11.7, 11.9, 12.0, 12.1], "spread": [0.4, 0.3, 0.3, 0.2]}}, "log10_reverse_rate_constant_per_second": {"r²SCAN+rVV10": [7.9, 8.7, 9.3, 9.8], "rev-vdW-DF2": [8.0, 8.8, 9.4, 9.8], "optB88-vdW": [7.4, 8.3, 9.0, 9.5], "HSE06-D3(BJ)": [8.0, 8.9, 9.4, 9.9], "spread": [0.6, 0.6, 0.4, 0.4]}, "desorption_of_its_by_product": "at once", "log10_chance_that_a_colliding_molecule_reacts_before_it_leaves": {"r²SCAN+rVV10": [0.0, 0.0, 0.0, 0.0], "rev-vdW-DF2": [0.0, 0.0, 0.0, 0.0], "optB88-vdW": [0.0, 0.0, 0.0, 0.0], "HSE06-D3(BJ)": [0.0, 0.0, 0.0, 0.0], "spread": [0.0, 0.0, 0.0, 0.0]}, "log10_rate_per_site_per_second_if_it_were_the_only_reaction": {"r²SCAN+rVV10": [4.0, 4.0], "rev-vdW-DF2": [4.0, 4.0], "optB88-vdW": [4.0, 4.0], "HSE06-D3(BJ)": [4.0, 4.0]}}, {"equation": "HfCp(NMe₂)₃ → Hf(C₅H₅)(NMe₂)₂* + NMe₂*", "note": "By r²SCAN+rVV10 at 150 °C its product mostly falls back, so its rate rests on the assumed further step, and would be higher if that is quicker.", "vibrations": "calculated and estimated", "over_its_transition_state_from_the_bound_molecule": {"log10_prefactor_per_second_at_250_C": 12.5, "log10_rate_constant_per_second": {"rev-vdW-DF2": [4.3, 5.9, 6.9, 7.7], "optB88-vdW": [4.7, 6.2, 7.2, 8.0], "HSE06-D3(BJ)": [3.8, 5.5, 6.6, 7.5]}}, "log10_rate_per_site_per_second_if_it_were_the_only_reaction": {"r²SCAN+rVV10": [1.1, 0.8, -0.6, -3.2], "rev-vdW-DF2": [1.5, -0.9, -3.9, -6.0], "optB88-vdW": [1.7, 1.2, -0.9, -3.5], "HSE06-D3(BJ)": [1.7, 1.3, 0.3, -2.4], "spread": [0.6, 2.2, 4.2, 3.6]}}]}, "notes_on_the_results": {"doubts": ["The face has rearranged under the bound molecule, in that 5 of its Zn–O bonds parted. The binding includes that, and no barrier to it was searched for.", "The bound molecule has a bond far longer than in the gas (Hf–N, by 22%), so it's only loosely called whole.", "The lowest pose, at -2.43 eV in r²SCAN+rVV10, has one of the molecule's own bonds open. It isn't taken as the bound molecule, as a reaction's path opens such a bond on its way. That can be easy, and a molecule that settles in that pose is held more firmly, and may face higher barriers, than is given."]}, "run_times": ["placing of the adsorbate's starts, by geometry alone: 9 s on 4 vCPUs (Intel Xeon).", "relaxations with a learned potential, and not DFT, 2 runs (152 atoms): 3 to 71 s each on one shared H100.", "anneals by molecular dynamics, and relaxations with a learned potential, and not DFT, 4 runs (141 to 152 atoms): 46 to 63 s each on one shared H100.", "search for poses with the learned potential PET-MAD-S 1.6.0 and D3 (152 atoms): 2,664 s on 16 vCPUs (Intel Xeon).", "r²SCAN+rVV10 relaxation, with the learned potential PET-MAD choosing the steps, 14 runs (114 to 152 atoms): 46 to 753 s each on 16 vCPUs (AMD EPYC, Intel Xeon).", "r²SCAN+rVV10 single point, with a search for lower electronic states, 23 runs (114 to 152 atoms): 53 to 731 s each on 16 vCPUs (AMD EPYC, Intel Xeon).", "r²SCAN+rVV10 relaxation of a molecule in the DFT code, with the learned potential PET-MAD choosing the steps (38 atoms): 79 s on 16 vCPUs (AMD EPYC).", "r²SCAN+rVV10 single point of a molecule in the DFT code, with a search for lower electronic states (38 atoms): 49 s on 16 vCPUs (AMD EPYC).", "search for the step's paths with the learned potential PET-MAD and D3(BJ), 3 runs (152 atoms): 6,592 to 8,319 s each on 16 vCPUs (AMD EPYC, Intel Xeon).", "first guesses at the step's saddles with the learned potential PET-MAD and D3(BJ), 3 runs (152 atoms): 781 to 895 s each on 16 vCPUs (AMD EPYC).", "searches for saddles and their ends with a learned potential, and not DFT, 9 runs (152 atoms): 36 to 836 s each on one shared H100.", "turning groups about their bonds, with no energies, 3 runs: 2 to 5 s each on 4 vCPUs (Intel Xeon).", "checks of the proposed structures with the learned potential PET-MAD and D3(BJ), 3 runs (152 atoms): 538 to 1,323 s each on 8 vCPUs (AMD EPYC).", "r²SCAN+rVV10 search for saddles and their ends in the DFT code, with the learned potential PET-MAD choosing the steps, 3 runs (152 atoms): 1,016 to 2,268 s each on 32 vCPUs (AMD EPYC, Intel Xeon).", "r²SCAN+rVV10 search for saddles and their ends in the DFT code, with the learned potential PET-MAD choosing the steps, 4 runs (152 atoms): 1,857 to 8,347 s each on 16 vCPUs (AMD EPYC, Intel Xeon).", "r²SCAN+rVV10 relaxation of a molecule in the DFT code, with the learned potential PET-MAD choosing the steps, 2 runs (10 to 11 atoms): 31 to 79 s each on 8 vCPUs (Intel Xeon).", "r²SCAN+rVV10 single point of a molecule in the DFT code, with a search for lower electronic states, 2 runs (10 to 11 atoms): 61 to 62 s each on 8 vCPUs (Intel Xeon).", "rev-vdW-DF2 single point of a molecule in the DFT code, with a search for lower electronic states (38 atoms): 27 s on 16 vCPUs (AMD EPYC).", "optB88-vdW single point of a molecule in the DFT code, with a search for lower electronic states (38 atoms): 33 s on 16 vCPUs (AMD EPYC).", "HSE06-D3(BJ) single point of a molecule in the DFT code, with a search for lower electronic states (38 atoms): 15 s on one H200.", "rev-vdW-DF2 single point of a molecule in the DFT code, with a search for lower electronic states, 2 runs (10 to 11 atoms): 25 to 42 s each on 8 vCPUs (Intel Xeon).", "optB88-vdW single point of a molecule in the DFT code, with a search for lower electronic states, 2 runs (10 to 11 atoms): 25 to 54 s each on 8 vCPUs (Intel Xeon).", "HSE06-D3(BJ) single point of a molecule in the DFT code, with a search for lower electronic states, 2 runs (10 to 11 atoms): 29 to 63 s each on 8 vCPUs (Intel Xeon).", "rev-vdW-DF2 single point, with a search for lower electronic states, 3 runs (114 to 152 atoms): 56 to 143 s each on 16 vCPUs (AMD EPYC, Intel Xeon).", "optB88-vdW single point, with a search for lower electronic states, 3 runs (114 to 152 atoms): 36 to 295 s each on 16 vCPUs (AMD EPYC, Intel Xeon).", "HSE06-D3(BJ) single point, with a search for lower electronic states, 3 runs (114 to 152 atoms): 500 to 1,005 s each on 16 vCPUs (Intel Xeon).", "rev-vdW-DF2 single points on 4 structures in the DFT code, with a search for lower electronic states, 2 runs (152 atoms): 658 to 710 s each on 16 vCPUs (Intel Xeon).", "optB88-vdW single points on 4 structures in the DFT code, with a search for lower electronic states, 2 runs (152 atoms): 446 to 727 s each on 16 vCPUs (Intel Xeon).", "HSE06-D3(BJ) single points on 4 structures in the DFT code, with a search for lower electronic states, 2 runs (152 atoms): 1,721 to 3,411 s each on 16 vCPUs (Intel Xeon).", "rev-vdW-DF2 single points on 5 structures in the DFT code, with a search for lower electronic states (152 atoms): 1,077 s on 16 vCPUs (Intel Xeon).", "optB88-vdW single points on 5 structures in the DFT code, with a search for lower electronic states (152 atoms): 404 s on 16 vCPUs (AMD EPYC).", "HSE06-D3(BJ) single points on 5 structures in the DFT code, with a search for lower electronic states (152 atoms): 6,162 s on 16 vCPUs (Intel Xeon).", "r²SCAN+rVV10 force constants by finite differences in the DFT code, 15 runs (38 to 152 atoms): 256 to 4,162 s each on 16 vCPUs (AMD EPYC, Intel Xeon).", "r²SCAN+rVV10 force constants by finite differences in the DFT code (10 atoms): 210 s on 8 vCPUs (AMD EPYC)."]}